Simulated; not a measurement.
{"material": "amorphous Zn₆₇In₃₃ oxide", "nominal_atomic_percent": {"In": 15.24, "O": 53.81, "Zn": 30.95}, "how_its_cells_were_made": "The learned potential PET-MAD-S 1.6 cooled 6 melts of about 102 atoms (starting temperature 2700 to 3300 K) at 59 to 73 K/ps, with its pressure corrected to DFT's, to 45% of their starting temperature, and then to 300 K in a few ps. VASP, in r²SCAN+rVV10 without spin, then relaxed each glass's atoms and volume at 0 K. Springs kept the hot anions from pairing. So fast a quench leaves more disorder than a real glass has, and the composition may really crystallise or unmix.", "cell": "Number 4 of 6. One cell's values scatter about the glass's.", "atoms_in_the_cell": {"In": 14, "O": 51, "Zn": 30}, "structure": {"method": "A learned potential's quench, last relaxed in r²SCAN+rVV10 by our DFT code.", "cubic_cell_side_angstrom": 10.658, "positions_angstrom": {"In": [[5.41, 2.7, 7.3], [1.94, 1.82, 8.94], [5.56, 9.44, 6.24], [6.8, 3.71, 4.23], [10.4, 6.91, 7.44], [9.08, 3.81, 6.68], [6.77, 1.85, 1.24], [5.17, 7.51, 9.58], [1.73, 4.19, 6.62], [3.2, 9.39, 4.09], [10.48, 7.07, 1.42], [10.21, 9.14, 4.1], [9.18, 5.98, 4.16], [10.64, 4.34, 9.42]], "O": [[5.95, 8.1, 2.08], [3.49, 7.43, 3.4], [6.98, 3.85, 0.74], [5.86, 4.72, 8.0], [3.62, 0.54, 9.2], [4.98, 3.32, 5.33], [5.15, 10.15, 4.17], [6.58, 6.34, 10.45], [10.36, 9.25, 1.9], [1.16, 5.69, 8.35], [0.29, 1.72, 2.46], [7.62, 2.44, 6.12], [7.82, 0.4, 2.6], [3.26, 3.28, 7.93], [5.62, 0.2, 0.69], [0.31, 6.97, 3.51], [5.79, 2.29, 3.03], [2.95, 9.9, 2.0], [8.77, 3.63, 3.34], [0.29, 3.03, 7.72], [1.43, 3.2, 10.5], [0.55, 8.39, 8.82], [6.47, 1.91, 8.96], [3.73, 6.69, 8.31], [1.66, 2.79, 5.07], [10.23, 5.05, 0.61], [4.81, 0.8, 6.53], [1.73, 6.76, 0.7], [8.57, 8.84, 10.5], [9.24, 0.09, 8.34], [10.4, 5.29, 5.94], [5.57, 5.23, 3.22], [9.73, 0.57, 4.95], [5.91, 9.16, 8.54], [4.04, 5.05, 0.12], [5.68, 7.32, 5.72], [1.52, 0.55, 7.25], [8.27, 7.17, 7.7], [3.58, 8.46, 10.41], [8.43, 8.0, 4.18], [7.74, 5.14, 5.49], [8.58, 6.34, 2.11], [7.52, 9.78, 6.57], [2.87, 5.56, 5.49], [0.96, 0.44, 10.5], [8.79, 1.51, 0.32], [2.42, 4.53, 2.81], [3.45, 8.93, 6.21], [10.39, 8.54, 6.15], [8.66, 3.85, 8.77], [1.37, 10.23, 4.18]], "Zn": [[6.69, 6.06, 6.87], [3.21, 7.85, 1.53], [8.76, 10.24, 1.18], [8.45, 0.72, 6.39], [8.27, 8.15, 6.0], [0.95, 1.07, 5.41], [7.92, 9.1, 8.59], [5.53, 5.12, 1.28], [2.28, 4.8, 0.86], [1.32, 3.08, 3.24], [3.77, 6.98, 6.41], [1.99, 6.23, 3.86], [10.4, 9.72, 9.98], [9.17, 1.65, 3.43], [6.11, 9.96, 2.47], [10.64, 2.02, 0.58], [7.05, 4.6, 9.56], [8.65, 4.45, 1.52], [3.28, 10.46, 7.41], [1.18, 10.63, 2.01], [3.94, 4.43, 4.13], [0.18, 9.89, 7.43], [3.63, 10.38, 0.29], [2.13, 7.34, 9.43], [3.98, 4.81, 8.89], [8.41, 1.76, 9.07], [7.48, 7.56, 1.05], [5.62, 0.26, 9.33], [5.03, 1.41, 4.59], [5.59, 7.13, 3.71]]}}, "density": {"method": "The volume that VASP's r²SCAN+rVV10 gave after the learned potential's quench.", "known_error": "It was 4% from the measured density (root mean square) in 45 oxide glasses and dense films.", "g_per_cm3": 6.01}, "thermal_conductivity": {"method": "Calculated by the harmonic theory of Allen and Feldman, in r²SCAN+rVV10 without spin, by our plane-wave PAW DFT code. That relaxed the cell's atoms again at its volume, to 0.003 eV/Å, and found its force constants by perturbation theory, at 500 eV and Γ. They were interpolated to 4×4×4 wavevectors, with the long-ranged forces of the Born charges. A mode's diffusivity sums its couplings to the others by the heat flux, and we gave that sum's delta function a Gaussian's standard deviation of 0.96 meV, which is four spacings of the lower half of the modes. The modes have Bose–Einstein statistics, and the structure is frozen at every temperature. Anharmonicity, the long free paths of sound waves, any electrons' heat and a film's interfaces are left out.", "known_error": "It usually reads low, and it failed its check on films. For about 55 bulk oxide glasses at room temperature, it gave a median 0.8 of the measured value, and 0.65 to 1.1 for eight in ten. About a quarter of those were measured as diffusivities, which we multiplied by our own heat capacities. For 19 oxide and nitride films the median was 0.8 too, but that range was 0.5 to 1.6, and it predicted the changes between one laboratory's films no better than assuming none. In–Zn and In–Ga–Zn oxides read 0.45 to 0.75, and no oxide of Hf or Zr could be checked. Other temperatures are nearly unchecked, and the cold values can be much lower still, as Si₃N₄'s was at 100 K.", "cautions": ["Some of these results are doubtful; see the notes after them."], "at_300_k_w_per_m_k": 0.756, "along_x_y_and_z_at_300_k_w_per_m_k": [0.685, 0.748, 0.836], "by_temperature_w_per_m_k": {"100 K": 0.456, "150 K": 0.581, "200 K": 0.664, "250 K": 0.719, "300 K": 0.756, "400 K": 0.801, "500 K": 0.824, "600 K": 0.838}, "notes_on_the_results": {"cautions": ["In this cell, the Bragg reflections are near or over our limit for a glass, so there may be some crystalline order."]}}, "dielectric_response": {"method": "Perturbation theory in r²SCAN+rVV10 by our DFT code, on a shifted 2×2×2 mesh, with the ions' part from the harmonic modes at Γ. One soft mode can dominate that part in a cell.", "known_error": "These weren't themselves checked against measurements. In 356 oxide cells both constants were a median 2% above those of a method in VASP, whose static constant erred by about 25% against measured oxides. That one was 1.6 to 1.8 times too high for five of nine films with much La or Zr, and only 0.4 to 0.6 of the four highest measured constants, those of Nb₂O₅, SrTa₂O₆, LaLuO₃ and a bismuth borate.", "electronic_dielectric_constant": 4.47, "static_dielectric_constant": 13.3, "mean_born_charges_e": {"In": 3.14, "O": -2.1, "Zn": 2.1}}, "run_times": ["r²SCAN+rVV10 relaxation, perturbation theory with a field and Allen–Feldman sums in our DFT code (95 atoms): 662 s on 16 vCPUs (AMD EPYC)."]}